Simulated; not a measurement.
{"formula": "Rb2SnI2Br2", "space_group": "I4/mmm", "property": "effective masses", "method": {"name": "r²SCAN+rVV10 without spin–orbit coupling or phonons, as the bare bands' conductivity masses, averaged over each edge's carriers at 300 K", "program": "The DFT code and BoltzTraP2 26.3.1", "known_error": "In our tests against HSE06 with spin–orbit coupling, r²SCAN's mean masses were 8% off for the electrons of 12 semiconductors and 13% off for the holes of nine, which were mostly too light."}, "notes": ["A carrier's mass is the harmonic mean over directions.", "The distance to the next band is the least at one k-point, among the states within 0.1 eV of the edge.", "Spin–orbit coupling on its heavy atoms can change the masses markedly.", "Values are capped at 50 mₑ. A heavier mass is only rough, and the interpolation's noise can make it far too light.", "Coordinates of k are in the reciprocal axes of the conventional cell.", "The remaining notes are on the crystal's structure and ground state.", "The gap of a halide in r²SCAN+rVV10 is typically 25 to 35% too narrow, by our tests.", "With spin–orbit coupling a gap in r²SCAN+rVV10 is usually too narrow, so it needn't be nearer the real one than the gap without."], "structure": {"cell": {"a": 5.711, "c": 18.327}, "sites": [["Rb", "4e", 0, 0, 0.3683], ["Sn", "2a", 0, 0, 0], ["I", "4e", 0, 0, 0.1713], ["Br", "4c", 0, 0.5, 0]], "relaxed_in": "r²SCAN+rVV10", "starting_structure": "a calculated one from the Open Quantum Materials Database"}, "values": {"electron_mass_mₑ": 0.26, "electron_masses_by_direction_mₑ": {"in the ab plane": 0.18, "along c": 4.0}, "electron_density_of_states_mass_mₑ": 0.69, "effective_density_of_conduction_states_at_300_K_per_cm3": 1.4e+19, "conduction_bottom_at": "zone-boundary point k = (0.5, 0.5, 0)", "distance_to_the_next_conduction_band_eV": 0.0, "hole_mass_mₑ": 0.16, "hole_masses_by_direction_mₑ": {"in the ab plane": 0.11, "along c": "over 50"}, "hole_density_of_states_mass_mₑ": 0.6, "effective_density_of_valence_states_at_300_K_per_cm3": 1.2e+19, "valence_top_at": "zone-boundary point k = (0.5, 0.5, 0)", "distance_to_the_next_valence_band_eV": 1.81}, "ground_state": {"method": "r²SCAN+rVV10", "program": "dft", "energy_above_hull_meV_per_atom": 33, "magnetic_order": "none"}, "notes_on_the_results": {"notes": ["Holes, whose edge lies at the zone-boundary point k = (0.5, 0.5, 0): 0.11 mₑ in the ab plane and 1900 along c, with a harmonic mean of 0.16. Their density-of-states mass, with all bands and valleys, is 0.60 mₑ. At the edge's own wavevector, the next band lies 1.91 eV lower. Among the states within 0.1 eV of the edge, that vertical distance falls to about 1.81 eV."]}, "run_times": {"this_property": ["r²SCAN+rVV10 single point with band energies, 2 runs (7 atoms, 32 k-points): 17 s (bands at 27 k-points) and 32 s (bands at 64 k-points) on 4 vCPUs (Intel Xeon).", "r²SCAN+rVV10 single point with band energies, 4 runs (7 atoms, 32 k-points): from 16 s (bands at 158 k-points) to 17 s (bands at 320 k-points) on 16 vCPUs (Intel Xeon), summing to 65 s.", "BoltzTraP2, band interpolation and Boltzmann transport (7 atoms, 3 bands, 486 irreducible k-points): 9 s on 4 vCPUs (Intel Xeon).", "Together these used 21 vCPU-minutes."]}}